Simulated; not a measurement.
{"formula": "ScFeCoB2", "space_group": "I-4m2", "property": "relaxed structure and formation energy", "method": {"name": "r²SCAN", "program": "dft", "known_error": "On magnetic metals in our tests, it missed measured formation enthalpies by 0.08 eV per atom and volumes by 2% on average. Its competing phases and elements may have used any of our builds. Put on one zero, their energies agreed within 0.13 meV per atom in nine of ten, but about one magnetic run in fifty ended in another state."}, "notes": ["A learned potential took the relaxation's first steps, and DFT finished it. No distortion of lower symmetry was looked for, except any that an order of spins or orbitals brings, so the crystal may be unstable against one.", "The hull is built from a list of measured and predicted phases of these elements, in the same method. Most of those were relaxed by a learned potential and then loosely by DFT, which in a few left the potential's cell as it was.", "In our tests the cohesive energies of 22 transition metals missed by 0.4 eV per atom on average, and a compound carries its elements' errors in proportion.", "The states at the Fermi level are averaged over about 0.1 eV.", "Our list of phases has no other structure of this formula, so none was compared.", "r²SCAN puts the magnetic metals Cr, Fe and Co too low in energy beside many of their compounds, so one that has been made can seem unstable, most of all where that element is among its competing phases. In our tests, the formation energies of CoSb, Co₂P, Zr₂Co, HfCo₂, FeGe, FeSi and Cr₃Si lay about 0.1 to 0.2 eV per atom above measured ones, but those of Pt's alloys with Cr or Fe (CrPt₃, FePt, FePt₃ and Fe₃Pt) lay about as far below.", "r²SCAN can give a metal moments that are too large, or that the real one lacks, and can choose the wrong order."], "values": {"formation_energy_eV_per_atom": -0.492, "energy_above_hull_meV_per_atom": 138, "cohesive_energy_eV_per_atom": 5.65, "band_gap_eV": 0.0, "states_at_fermi_level_per_eV_per_atom": 0.38, "unenhanced_sommerfeld_coefficient_mJ_per_K2_per_mol_of_atoms": 0.9, "density_g_per_cm3": 5.86, "volume_Å3_per_atom": 10.27, "magnetic_order": "ferromagnetic", "kind_of_order_is_decided_in_this_method": true, "net_moment_μB_per_formula_unit": 2.66, "dimensions_of_bonding": 3, "is_polar": false, "nearest_neighbours_Å": {"B–B": 1.86, "Co–B": 2.14, "Fe–B": 2.14, "Sc–B": 2.57}, "neighbours": {"Sc": "8 B at 2.57 Å, 4 Fe at 2.80 Å, 4 Co at 2.80 Å and 4 Sc at 3.39 Å", "Fe": "4 B at 2.14 Å, 4 Co at 2.40 Å and 4 Sc at 2.80 Å [FeB₄ tetrahedron, angles 105 to 112°]", "Co": "4 B at 2.14 Å, 4 Fe at 2.40 Å and 4 Sc at 2.80 Å [CoB₄ tetrahedron, angles 105 to 112°]", "B": "1 B at 1.86 Å, 2 Fe at 2.14 Å, 2 Co at 2.14 Å and 4 Sc at 2.57 Å"}, "shortest_distances_of_other_pairs_Å": {"Fe–Fe": 3.39, "Co–Co": 3.39}, "lowest_mixture_of_other_formulas": [{"formula": "ScB2", "space_group": "P6/mmm", "share_of_atoms": 0.6, "formation_energy_eV_per_atom": -0.903, "structure_is_from": "the Materials Project"}, {"formula": "FeCo", "space_group": "Pm-3m", "share_of_atoms": 0.4, "formation_energy_eV_per_atom": -0.219, "structure_is_from": "the Materials Project"}], "energy_above_that_mixture_meV_per_atom": 138}, "structure": {"cell": {"a": 3.392, "c": 8.93}, "sites": [["Sc", "2a", 0, 0, 0], ["Fe", "2c", 0, 0.5, 0.25], ["Co", "2d", 0, 0.5, 0.75], ["B", "4e", 0, 0, 0.3956]], "relaxed_in": "r²SCAN", "before_relaxation": {"source": "a calculated one from the Open Quantum Materials Database", "space_group": "I-4m2", "cell": {"a": 3.465, "c": 8.543}, "sites": [["Sc", "2a", 0, 0, 0], ["Fe", "2c", 0, 0.5, 0.25], ["Co", "2d", 0, 0.5, 0.75], ["B", "4e", 0, 0, 0.3831]]}}, "notes_on_the_results": {"notes": ["The formation energy is relative to hcp Sc (ferromagnetic in r²SCAN, unlike the real metal; the moments lower that metal by about 40 meV per Sc atom), ferromagnetic bcc Fe, ferromagnetic fcc Co (lower in r²SCAN than its usual form) and α-rhombohedral B."]}, "run_times": {"relaxation_and_ground_state": ["The learned potential PET-OMat, first guess at the structure, which DFT may not use (5 atoms): 12 s on 4 vCPUs (AMD EPYC).", "r²SCAN single point, 17 runs: from 7 s (5 atoms, 800 k-points, light settings) to 61 s (10 atoms, 864 k-points, spin-polarised) on 4 vCPUs, summing to 5.4 min.", "r²SCAN single point, 5 runs (spin-polarised): from 14 s (10 atoms, 400 k-points, light settings) to 43 s (20 atoms, 432 k-points) on 16 vCPUs (AMD EPYC), summing to 1.9 min.", "r²SCAN relaxation (5 atoms, 864 k-points, spin-polarised, 7 steps): 20 s on 4 vCPUs (AMD EPYC).", "r²SCAN relaxation, 2 runs (spin-polarised): 22 s (10 atoms, 864 k-points, 5 steps) and 42 s (20 atoms, 240 k-points, 6 steps) on 16 vCPUs (AMD EPYC).", "r²SCAN single point with band energies (5 atoms, 1,728 k-points, bands at 348 k-points, spin-polarised): 14 s on 16 vCPUs (AMD EPYC).", "Together these used 74 vCPU-minutes."]}}